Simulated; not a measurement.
{"formula": "CrAt2", "space_group": "C2/m", "property": "relaxed structure and formation energy", "method": {"name": "r²SCAN+rVV10", "program": "our DFT code", "known_error": "On layered crystals in our tests, it missed measured formation enthalpies by 0.08 eV per atom and volumes by 1.9% on average."}, "notes": ["DFT took every step of the relaxation. No distortion of lower symmetry was looked for, except any that an order of spins or orbitals brings, so the crystal may be unstable against one.", "The values with spin–orbit coupling rest on a further run, with no atom moved and the spins started along c. All the others leave it out. In our tests on six compounds, our DFT code and VASP differed by 0.01 eV per atom on average in the coupling's effect on the formation energy.", "The hull is built from a list of measured and predicted phases of these elements, in the same method. Most of those were relaxed by a learned potential and then loosely by DFT, which in a few left the potential's cell as it was.", "Nearly all the compounds of At from which the hull is built are copies of like elements' compounds, so a missing competing phase is likelier than usual.", "Astatine has no stable isotope, so this crystal is radioactive.", "Its gap is called direct or indirect in the zone of the magnetic cell, which is twice as large as the crystal's primitive cell and folds its bands.", "Without a U, the gap in r²SCAN+rVV10 of a compound with moments on an open d shell can be several times too narrow.", "With spin–orbit coupling a gap in r²SCAN+rVV10 is usually too narrow, so it needn't be nearer the real one than the gap without.", "r²SCAN+rVV10 can choose the wrong magnetic order, or give one to a crystal that really has none."], "values": {"formation_energy_eV_per_atom": -0.353, "energy_above_hull_meV_per_atom": 9, "band_gap_eV": 0.59, "gap_is_direct": false, "least_direct_gap_eV": 0.69, "density_g_per_cm3": 7.24, "volume_Å3_per_atom": 36.07, "magnetic_order": "antiferromagnetic", "kind_of_order_is_decided_in_this_method": true, "net_moment_μB_per_formula_unit": 0.0, "formation_energy_with_spin_orbit_eV_per_atom": -0.233, "band_gap_with_spin_orbit_eV": 0.4, "dimensions_of_bonding": 2, "is_polar": false, "nearest_neighbours_Å": {"Cr–At": 2.84}, "neighbours": {"Cr": "6 At (4 at 2.84 and 2 at 3.31 Å) [CrAt₆ octahedron, uneven bonds]", "At": "3 Cr (2 at 2.84 and 1 at 3.31 Å, the nearest two 91° apart)"}, "lowest_mixture_of_other_formulas": [{"formula": "CrAt3", "space_group": "R-3", "share_of_atoms": 0.889, "formation_energy_eV_per_atom": -0.407, "structure_is_by_analogy": true}, {"formula": "Cr", "share_of_atoms": 0.111}], "energy_above_that_mixture_meV_per_atom": 9}, "structure": {"cell": {"a": 7.675, "b": 4.051, "c": 7.661, "beta": 114.7}, "sites": [["Cr", "2a", 0, 0, 0], ["At", "4i", 0.2651, 0, 0.7532]], "relaxed_in": "r²SCAN+rVV10", "before_relaxation": {"source": "a guess, made by putting other elements into another crystal's structure, with its cell estimated from like compounds, by learned potentials and a fit to DFT's volumes", "space_group": "C2/m", "cell": {"a": 7.422, "b": 4.225, "c": 7.674, "beta": 112.1}, "sites": [["Cr", "2a", 0, 0, 0], ["At", "4i", 0.272, 0, 0.7774]]}}, "notes_on_the_results": {"notes": ["The strongest bonds, judged by their lengths, form layers, and the shortest contact between those is At–At at 4.29 Å.", "The formation energy is relative to antiferromagnetic bcc Cr and solid At₂ (a calculated form, as the solid has never been made).", "Another structure of this formula, one built by analogy in space group Cmc2_1, is level with the crystal, and has nearly the same volume.", "The relaxed crystal is itself among the listed phases, one built by analogy with a form of CrI₂.", "r²SCAN puts the magnetic metals Cr, Fe and Co too low in energy beside many of their compounds, so one that has been made can seem unstable, most of all where that element is among its competing phases. In our tests, the formation energies of CoSb, Co₂P, Zr₂Co, HfCo₂, FeGe, FeSi and Cr₃Si lay about 0.1 to 0.2 eV per atom above measured ones, but those of Pt's alloys with Cr or Fe (CrPt₃, FePt, FePt₃ and Fe₃Pt) lay about as far below. Spin–orbit coupling, left out unless a result names it, is strong in At. In our r²SCAN tests it raised four astatides' formation energies by 0.2 eV per At atom, lowered KAtF₄'s by as much, and narrowed the astatides' gaps by up to 0.9 eV.", "Spin–orbit coupling changes the gap by at most a third, and on average narrows the direct gaps by under a third of the least one, so the bands are taken not to be inverted by it."]}, "run_times": {"relaxation_and_ground_state": ["Our DFT code, r²SCAN+rVV10 single point, 9 runs (spin-polarised): from 19 s (6 atoms, 54 k-points, light settings) to 2.2 min (3 atoms, 480 k-points) on 4 vCPUs (Intel Xeon), summing to 6.3 min.", "Our DFT code, r²SCAN+rVV10 single point (12 atoms, 36 k-points, spin-polarised, light settings): 19 s on 16 vCPUs (Intel Xeon).", "Our DFT code, r²SCAN+rVV10 relaxation, unconverged (3 atoms, 375 k-points, spin-polarised, 31 steps): 8.0 min on 16 vCPUs (Intel Xeon).", "Our DFT code, r²SCAN+rVV10 relaxation, 4 runs (spin-polarised): from 38 s (3 atoms, 405 k-points, 2 steps) to 3.1 min (3 atoms, 400 k-points, 15 steps) on 16 vCPUs, summing to 7.0 min.", "Our DFT code, r²SCAN+rVV10 single point with band energies, 3 runs (6 atoms, 200 k-points, spin-polarised): from 16 s (bands at 39 k-points) to 44 s (bands at 184 k-points) on 16 vCPUs, summing to 88 s.", "Our DFT code, r²SCAN+rVV10 single point with band energies (6 atoms, 54 k-points, bands at 14 k-points, spin-polarised): 77 s on 4 vCPUs (Intel Xeon).", "Our DFT code, r²SCAN+rVV10+SOC single point with band energies, 2 runs (6 atoms, 54 k-points): 38 s (bands at 14 k-points) and 7.6 min (with a search for the band edges over many further k-points) on 16 vCPUs.", "Together these used 7.2 vCPU-hours."]}}